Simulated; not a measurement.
{"series": "A free film of polar orthorhombic (Pca2₁) ZrO2 with (001) faces, 8 layers of cations thick, at its crystal's own lattice, with both faces ended alike", "what_changes": "the ending", "about": "These values are gathered from the members' own records, and the series may have further members that aren't given here. A pair of members is compared in the methods that have both. The methods disagree on it if two put it in opposite orders, each by more than any stated margin, and it's otherwise too close to tell if one is within that margin. Signs are counted likewise. A percentage is null where the mean size is within the margin. Agreement between methods doesn't show that they're right.", "quantities": [{"quantity": "the film's gap, in eV", "methods_and_checks": [{"for": ["bare"], "about": "Single points, in VASP unless another code is named, on r²SCAN+rVV10 structures that the learned potential PET-MAD searched, at 0 K with static nuclei. One-shot HSE06 is HSE06's energy and levels on r²SCAN+rVV10's orbitals, without self-consistency. The crystals' ionisation energies in HSE06, one-shot or self-consistent, against 9 from photoemission on oxides and GaN: 7% off on average (our mark is 10%), and 3 are too large in size; the changes between them are 71% off (mark 50%), and 24 of 27 go the right way. This missed our marks. A search with twice the effort, from another seed, found a lower form, by over 0.02 J/m², in 0 of 40 bare films that keep their phase. The largest gain was 0.00 J/m², or 0% of their mean surface energy. The records give the forms so found, but a film with no such start may have missed as much. One-shot gaps are wider than self-consistent ones by 10% in TiO2, 32% in CeO2, and within 5% of them in our other compounds that had both."}, {"for": ["2 × (H2O taken up) on each face"], "about": "Single points, in VASP unless another code is named, on r²SCAN+rVV10 structures that the learned potential PET-MAD searched, at 0 K with static nuclei. One-shot HSE06 is HSE06's energy and levels on r²SCAN+rVV10's orbitals, without self-consistency. The crystals' ionisation energies in HSE06, one-shot or self-consistent, against 9 from photoemission on oxides and GaN: 7% off on average (our mark is 10%), and 3 are too large in size; the changes between them are 71% off (mark 50%), and 24 of 27 go the right way. This missed our marks. A search with twice the effort, from another seed, found a lower form, by over 0.02 J/m², in 3 of 34 films with an ending or moved ions that keep their phase. The largest gain was 0.09 J/m², or 8% of their mean surface energy. The records give the forms so found, but a film with no such start may have missed as much. With hydrogen on the faces, the levels depend on which of several nearly tied arrangements is lowest. In 33 of our first 94 watered films with several forms, those within 0.1 eV of each other differed by over 0.5 eV in the vacuum's step, and by up to 1.9 eV, or 30% of an ionisation energy. One-shot gaps are wider than self-consistent ones by 10% in TiO2, 32% in CeO2, and within 5% of them in our other compounds that had both."}, {"for": ["2 × (O replaced by 2 F) on each face"], "about": "Single points, in VASP unless another code is named, on r²SCAN+rVV10 structures that the learned potential PET-MAD searched, at 0 K with static nuclei. One-shot HSE06 is HSE06's energy and levels on r²SCAN+rVV10's orbitals, without self-consistency. The crystals' ionisation energies in HSE06, one-shot or self-consistent, against 9 from photoemission on oxides and GaN: 7% off on average (our mark is 10%), and 3 are too large in size; the changes between them are 71% off (mark 50%), and 24 of 27 go the right way. This missed our marks. A search with twice the effort, from another seed, found a lower form, by over 0.02 J/m², in 3 of 34 films with an ending or moved ions that keep their phase. The largest gain was 0.09 J/m², or 8% of their mean surface energy. The records give the forms so found, but a film with no such start may have missed as much. One-shot gaps are wider than self-consistent ones by 10% in TiO2, 32% in CeO2, and within 5% of them in our other compounds that had both."}], "members": [{"member": "bare", "note": "It has left its phase, as it was cut, and its middle fits the monoclinic (P2₁/c) crystal.", "r²SCAN+rVV10": 3.94, "one-shot HSE06": 5.14, "HSE06": 5.02}, {"member": "2 × (H2O taken up) on each face", "note": "It has left its phase, as it was cut.", "r²SCAN+rVV10": 4.5, "one-shot HSE06": 5.45, "HSE06": 5.25}, {"member": "2 × (O replaced by 2 F) on each face", "note": "It has left its phase, as it was cut.", "r²SCAN+rVV10": 4.42, "one-shot HSE06": 5.63, "HSE06": 5.54}], "agreement": {"margin": 0.05, "all methods": {"on_each_member's_sign": {"agree": 3, "disagree": 0}, "on_each_pair's_order": {"agree": 2, "disagree": 1}}, "one-shot HSE06 against r²SCAN+rVV10": {"on_each_member's_sign": {"agree": 3, "disagree": 0}, "on_each_pair's_order": {"agree": 2, "disagree": 1}, "mean_difference": 1.12, "mean_absolute_difference_as_percent_of_the_mean_size": 26.1, "mean_absolute_difference_in_changes_between_members_as_percent_of_their_mean_size": 46.4}, "HSE06 against r²SCAN+rVV10": {"on_each_member's_sign": {"agree": 3, "disagree": 0}, "on_each_pair's_order": {"agree": 2, "disagree": 1}, "mean_difference": 0.983, "mean_absolute_difference_as_percent_of_the_mean_size": 22.9, "mean_absolute_difference_in_changes_between_members_as_percent_of_their_mean_size": 66.1}}}, {"quantity": "the vacuum's level beside the polarisation's negative face, over that beside its positive one, in eV", "methods_and_checks": [{"for": ["bare"], "about": "Single points, in VASP unless another code is named, on r²SCAN+rVV10 structures that the learned potential PET-MAD searched, at 0 K with static nuclei. One-shot HSE06 is HSE06's energy and levels on r²SCAN+rVV10's orbitals, without self-consistency. It hasn't been checked against measurements. A search with twice the effort, from another seed, found a lower form, by over 0.02 J/m², in 0 of 40 bare films that keep their phase. The largest gain was 0.00 J/m², or 0% of their mean surface energy. The records give the forms so found, but a film with no such start may have missed as much."}, {"for": ["2 × (H2O taken up) on each face"], "about": "Single points, in VASP unless another code is named, on r²SCAN+rVV10 structures that the learned potential PET-MAD searched, at 0 K with static nuclei. One-shot HSE06 is HSE06's energy and levels on r²SCAN+rVV10's orbitals, without self-consistency. It hasn't been checked against measurements. A search with twice the effort, from another seed, found a lower form, by over 0.02 J/m², in 3 of 34 films with an ending or moved ions that keep their phase. The largest gain was 0.09 J/m², or 8% of their mean surface energy. The records give the forms so found, but a film with no such start may have missed as much. With hydrogen on the faces, the levels depend on which of several nearly tied arrangements is lowest. In 33 of our first 94 watered films with several forms, those within 0.1 eV of each other differed by over 0.5 eV in the vacuum's step, and by up to 1.9 eV, or 30% of an ionisation energy."}, {"for": ["2 × (O replaced by 2 F) on each face"], "about": "Single points, in VASP unless another code is named, on r²SCAN+rVV10 structures that the learned potential PET-MAD searched, at 0 K with static nuclei. One-shot HSE06 is HSE06's energy and levels on r²SCAN+rVV10's orbitals, without self-consistency. It hasn't been checked against measurements. A search with twice the effort, from another seed, found a lower form, by over 0.02 J/m², in 3 of 34 films with an ending or moved ions that keep their phase. The largest gain was 0.09 J/m², or 8% of their mean surface energy. The records give the forms so found, but a film with no such start may have missed as much."}], "members": [{"member": "bare", "note": "It has left its phase, as it was cut, and its middle fits the monoclinic (P2₁/c) crystal.", "r²SCAN+rVV10": 0.0, "r²SCAN": 0.0, "PBEsol": 0.0, "LDA": 0.0}, {"member": "2 × (H2O taken up) on each face", "note": "It has left its phase, as it was cut.", "r²SCAN+rVV10": 0.0, "r²SCAN": 0.0, "PBEsol": 0.0, "LDA": 0.0}, {"member": "2 × (O replaced by 2 F) on each face", "note": "It has left its phase, as it was cut.", "r²SCAN+rVV10": -0.01, "r²SCAN": -0.01, "PBEsol": -0.01, "LDA": 0.0}], "agreement": {"margin": 0.05, "all methods": {"on_each_member's_sign": {"agree": 0, "disagree": 0, "too_close_to_tell": 3}, "on_each_pair's_order": {"agree": 0, "disagree": 0, "too_close_to_tell": 3}}, "r²SCAN against r²SCAN+rVV10": {"on_each_member's_sign": {"agree": 0, "disagree": 0, "too_close_to_tell": 3}, "on_each_pair's_order": {"agree": 0, "disagree": 0, "too_close_to_tell": 3}, "mean_difference": 0.0, "mean_absolute_difference_as_percent_of_the_mean_size": null, "mean_absolute_difference_in_changes_between_members_as_percent_of_their_mean_size": null}, "PBEsol against r²SCAN+rVV10": {"on_each_member's_sign": {"agree": 0, "disagree": 0, "too_close_to_tell": 3}, "on_each_pair's_order": {"agree": 0, "disagree": 0, "too_close_to_tell": 3}, "mean_difference": 0.0, "mean_absolute_difference_as_percent_of_the_mean_size": null, "mean_absolute_difference_in_changes_between_members_as_percent_of_their_mean_size": null}, "LDA against r²SCAN+rVV10": {"on_each_member's_sign": {"agree": 0, "disagree": 0, "too_close_to_tell": 3}, "on_each_pair's_order": {"agree": 0, "disagree": 0, "too_close_to_tell": 3}, "mean_difference": 0.00333, "mean_absolute_difference_as_percent_of_the_mean_size": null, "mean_absolute_difference_in_changes_between_members_as_percent_of_their_mean_size": null}}}]}